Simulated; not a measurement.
{"formula": "Na2Cu2TeO6", "space_group": "C2/m", "property": "electric field gradients and quadrupole couplings", "method": {"name": "r²SCAN+U (U = 3 eV on Cu)", "program": "dft", "known_error": "In our tests on 74 crystals, none a known magnet or with a U, 83 quadrupole couplings lay typically 10% from the measured ones, but small ones can be far off, and in four salts with nearly degenerate d orbitals Fe's Mössbauer splittings were mostly 1.6 to 3 times too large."}, "notes": ["The gradients are for atoms at rest. Vzz is the tensor's principal value of largest size. A coupling is the size of eQVzz/h, for the isotope's tabulated quadrupole moment Q (Stone, IAEA, INDC(NDS)-0833, 2021). A site's number counts its element's sites in the structure's order.", "Spin–orbit coupling is left out, which can move the gradients at and beside Te. In our tests it moved some heavy elements' by next to nothing, and Bi's in Bi₂Se₃ by over half.", "The gradients are those of the magnetic state, whose order, uneven filling of the orbitals or slight distortion can give a site a gradient or an asymmetry that the structure's symmetry forbids. Where it makes a site's atoms differ, the largest is given. An NQR line leaves out the hyperfine field of that order, which would split it.", "The remaining notes are on the crystal's structure and ground state.", "In our tests on ten oxides and oxychlorides of divalent Cu, the gap in r²SCAN with a U missed measured ones by 0.4 eV on average, and was from 1.0 too narrow to 0.4 too wide.", "r²SCAN+U can choose the wrong magnetic order, or give one to a crystal that really has none."], "caution": "The crystal's structure or ground state is in some doubt; see the notes after the results.", "values": {"sites": {"Na": {"Vzz_1e21_V_per_m2": -0.97, "asymmetry": 0.42, "isotope": "23Na", "quadrupole_coupling_size_MHz": 2.43, "highest_NQR_line_MHz": 1.25}, "Cu": {"Vzz_1e21_V_per_m2": -14.9, "asymmetry": 0.16, "Vzz_axis": "at 83° to its shortest bond (to O)", "isotope": "63Cu", "quadrupole_coupling_size_MHz": 79.4, "highest_NQR_line_MHz": 39.9}, "Te": {"Vzz_1e21_V_per_m2": 9.39, "asymmetry": 0.68}, "O1": {"Vzz_1e21_V_per_m2": 8.22, "asymmetry": 0.29, "isotope": "17O", "quadrupole_coupling_size_MHz": 5.09, "highest_NQR_line_MHz": 1.5}, "O2": {"Vzz_1e21_V_per_m2": 9.79, "asymmetry": 0.64, "isotope": "17O", "quadrupole_coupling_size_MHz": 6.06, "highest_NQR_line_MHz": 1.7}}}, "structure": {"cell": {"a": 5.737, "b": 8.66, "c": 5.93, "beta": 114.17}, "sites": [["Na", "4g", 0, 0.1846, 0], ["Cu", "4h", 0, 0.3353, 0.5], ["Te", "2c", 0, 0, 0.5], ["O", "4i", 0.2428, 0, 0.3376], ["O", "8j", 0.1917, 0.1633, 0.7147]], "relaxed_in": "r²SCAN+U (U = 3 eV on Cu)", "starting_structure": "a measured one from the Crystallography Open Database"}, "ground_state": {"method": "r²SCAN+U", "program": "dft", "energy_above_hull_meV_per_atom": 0, "magnetic_order": "antiferromagnetic"}, "notes_on_the_results": {"notes": ["By Löwdin's projections, Cu's d orbitals hold 9.30 electrons, and dxy + dx²−y² − (dxz + dyz)/2 − dz² is −0.64, with z along the axis of Vzz. These counts move charge from anions to cations, so they compare only between sites with like neighbours, and to about 0.03 electron. A positive imbalance makes Vzz more positive, but uneven p orbitals, which aren't counted, often outweigh it.", "The remaining notes are on the crystal's structure and ground state.", "The electrons with a U may settle in several states, and this is the lowest that a search found in this cell."]}, "run_times": {"this_property": ["r²SCAN+U single point with electric field gradients (22 atoms, 180 k-points, spin-polarised): 61 s on 16 vCPUs (AMD EPYC).", "r²SCAN+U single point (22 atoms, 180 k-points, spin-polarised): 2.1 min on 16 vCPUs (AMD EPYC).", "Together these used 50 vCPU-minutes."]}}